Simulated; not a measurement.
{"formula": "YMgIn", "space_group": "P6_3/mmc", "property": "optical response and colour of a metal", "method": {"name": "r²SCAN", "program": "dft", "known_error": "In our tests on 21 metals, its reflectance near 633 nm missed the measured one by 4 percentage points in the median, but by 19 to 28 in copper, TiN and AuAl₂, and in an earlier test by 38 in VN."}, "notes": ["The spectrum is that of independent particles, without local fields or spin–orbit coupling. The free electrons' damping isn't calculated, but taken as 0.1 eV. The transitions between bands are smeared by 0.1 eV, and their lifetimes, which would smooth peaks and dips, are left out.", "A reflectance is a flat surface's at normal incidence, and the colour is that of its mirror reflection in daylight. They and ε are means over polarisations. The film is free-standing and has that mean ε, and the sunlight is AM1.5G. The sphere is far smaller than the wavelength, and a value for a range is a mean over photon energy.", "The lowest plasmon is taken as the first energy at which ε₁ rises through zero with an ε₂ under 2, or under 5 if that zero is sharp. The strongest peak of energy loss can lie far higher. Over 8 eV ε₁ often grazes zero, so the plasmon can be many eV wide, and another zero could have counted. Its energy hasn't been tested against measurement."], "values": {"unscreened_plasma_energy_of_free_electrons_eV": 3.06, "least_unscreened_plasma_energy_over_polarisations_eV": 2.75, "polarisation_of_plasmon_and_onset": "along c", "lowest_plasmon_eV": 12.45, "interband_onset_eV": null, "reflectance_percent": {"450 nm": 62, "550 nm": 58, "633 nm": 58, "650 nm": 57}, "permittivity_at_633_nm": {"ε1": 3.6, "ε2": 29}, "interband_ε2": {"0.5 eV": 27, "0.75 eV": 19, "1 eV": 18, "1.25 eV": 29, "1.5 eV": 30, "2 eV": 29, "3 eV": 15, "5 eV": 5.3}, "colour_CIELAB": {"L*": 81, "a*": 2, "b*": -3, "C*": 3}, "sunlight_absorbed_by_an_opaque_piece_percent": 43, "daylight_through_a_10_nm_film_percent": 17, "width_of_hyperbolic_range_eV": 0.0, "absorption_of_a_small_sphere_in_water_um2_per_um3": {"400 to 700 nm": 12, "700 to 1350 nm": 3.6}, "mean_interband_ε2_from_800_to_2500_nm": 24}, "structure": {"cell": {"a": 5.214, "c": 6.365}, "sites": [["Y", "2c", "1/3", "2/3", 0.25], ["Mg", "2a", 0, 0, 0], ["In", "2d", "1/3", "2/3", 0.75]], "relaxed_in": "r²SCAN", "starting_structure": "a calculated one from the Open Quantum Materials Database"}, "ground_state": {"method": "r²SCAN", "program": "dft", "energy_above_hull_meV_per_atom": 63, "magnetic_order": "none"}, "notes_on_the_results": {"notes": ["The free electrons' plasma energy is 3.06 eV (2.8 across c and 3.6 along c). The plasmon is given for light polarised along c, where the crystal conducts best. That polarisation's ε₁ first rises through zero at 0.84 eV, but with an ε₂ of 15 that is too damped to count as a plasmon. The lowest zero that is sharp, or has little loss, is the plasmon at 12.45 eV.", "Up to 8 eV, the mean ε₂ of the transitions between bands has local peaks of 28 at 0.4 eV and 31 at 1.4 eV. For light polarised along c, the ε₂ of the transitions between bands is already over 1 at 0.3 eV, the lowest energy that is looked at, so no onset is given. A clear window, in which it stays under 1 just above the plasmon, is looked for only where the plasmon lies under 5 eV.", "The absorption of a small sphere of it in water has no strong, clear peak between 0.5 and 5 eV, but rises to 98 μm² per μm³ by 5 eV. The sphere's plasmon needs ε₁ near −3.5 and a small ε₂.", "From 0.40 eV to 0.83 eV, ε₁ is negative for one polarisation and positive for another, and that is the widest of several such stretches. But to count as hyperbolic it has to be larger in size than ε₂ in both, and no such range is 0.05 eV wide. Within that stretch it comes nearest at 0.69 eV, where ε is 12 + 25i across c and −9.5 + 19i along c.", "The remaining notes are on the crystal's structure and ground state.", "The crystal's relaxation began in space group Pnma with 12 atoms in the primitive cell, and ended within 0.03 Å of the higher symmetry of space group P6_3/mmc.", "The crystal lies 63 meV per atom above another structure of this formula, one from the Materials Project in space group P-62m."]}, "run_times": {"this_property": ["r²SCAN single point with independent-particle optics (6 atoms, 567 k-points, 87 bands, k·p interpolation between the k-points): 74 s on 4 vCPUs (Intel Xeon)."]}}